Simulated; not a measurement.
{"formula": "InSb", "space_group": "F-43m", "property": "point defect", "of": {"defect": "Mg on In's site"}, "method": {"name": "HSE06 supercell at one k-point, with the atoms relaxed from where r²SCAN+rVV10 left them after a search in PBEsol, and corrected for its size, with r²SCAN+rVV10's changes of energy in a larger supercell of 128 atoms", "program": "VASP 6.6.1, with our DFT code for the band gap and the permittivities, and pydefect 0.10.1 for the correction", "known_error": "Only two deep acceptors' levels were checked, which were 0.06 and 0.13 eV deeper than measured; those tests had no larger supercell and no relaxation in the hybrid."}, "notes": ["Charges from +1 to −1 were calculated, in a supercell of 54 atoms whose images lie 13.8 Å apart. There, at one mean-value k-point, away from Γ, VASP relaxed six defect structures with PBEsol, and then, with r²SCAN+rVV10, the best at each charge that the defect held. A relaxation stops, often at its first step in the second functional, once it is predicted to gain under 4 meV more in the first or 8 meV in the second, and that gain is counted. One that runs out of steps may have up to 50 meV left. The size correction (after Kumagai and Oba) uses a static permittivity of 16.0, from our DFT code's perturbation theory with r²SCAN. That functional gives this crystal a direct gap of only 0.12 eV, so the permittivity is a rough one, from a coarse k-mesh that avoids the points of high symmetry.", "Only the nearest neighbours are listed, so longer bonds may be left out.", "A shallow level's depth isn't the hybrid's own, since the model takes its mass and permittivity from the study in r²SCAN.", "The remaining notes are on the crystal's structure and ground state.", "With spin–orbit coupling a gap in r²SCAN+rVV10 is usually too narrow, so it needn't be nearer the real one than the gap without."], "caution": "Some of these results are doubtful; see the notes after them.", "structure": {"cell": {"a": 6.521}, "sites": [["In", "4a", 0, 0, 0], ["Sb", "4c", 0.25, 0.25, 0.25]], "relaxed_in": "r²SCAN+rVV10", "starting_structure": "a measured one from the Crystallography Open Database"}, "values": {"host_band_gap_eV": 0.36, "stable_charges": [0, -1], "transition_levels": [{"charges": "0/-1", "above_valence_band_eV": 0.02, "below_conduction_band_eV": 0.35, "kind": "shallow acceptor"}]}, "measured": ["Measured on InSb (F-43m): defect level above the valence band 0.0099 eV (for Mg, acceptor)."], "ground_state": {"method": "r²SCAN+rVV10", "program": "our DFT code", "energy_above_hull_meV_per_atom": 0, "magnetic_order": "none"}, "notes_on_the_results": {"notes": ["VASP then relaxed the perfect cell and two of the defect's structures in HSE06, on the same lattice but without dispersion forces. The perfect cell's atoms hardly moved. The valence-band top is the perfect cell's highest level, moved by r²SCAN's step from its k-point to the true top, and the gap of 0.4 eV is HSE06's by our DFT code. Spin–orbit coupling is left out, and may narrow that gap by up to a few tenths of an eV.", "With r²SCAN+rVV10, VASP also relaxed the states that are stable or nearly so in a larger supercell, of 128 atoms whose images lie 18.4 Å apart, and corrected them likewise. That changed their energies by −0.01 eV at −1. HSE06 wasn't run in that cell, and its energies at those charges are given the same changes.", "As the Fermi level rises through the gap, the defect's charge goes from 0 to −1. (0/−1) is shallow: no deeper state of its hole was found, and a hydrogen-like model with a calculated band mass of 0.31 free-electron masses binds it by roughly 0.016 eV. No positive state was found to be stable in the gap.", "Counting from the valence-band top, the study from r²SCAN+rVV10's energies, in the same gap, has (0/−1) shallow, about 0.016 eV from the valence-band top by a hydrogen-like model.", "At a charge of −1, it has 4 Sb at 2.77 Å, where In had 4 Sb at 2.82 Å.", "In HSE06 some of the charge is in a band at a charge of 0, so that state is left out.", "The defect's own relaxation in HSE06 gained 0.00 eV at −1.", "These further numbers aren't settled. A state at a charge of 0 isn't counted, since some of the charge is in a band. If it is counted, then by HSE06's own states, at 0 and −1, (0/−1) lies 0.09 eV above the valence-band top. The energy of so spread a hole depends on the cell. At its one k-point, the perfect crystal's highest filled level lies 0.11 eV below the valence-band top, and the hole gains up to 0.07 eV by exchange with itself.", "The remaining notes are on the crystal's structure and ground state.", "In r²SCAN+rVV10, a gap as narrow as this crystal's is often half the real one, or less."]}, "run_times": {"this_property": ["Our DFT code, r²SCAN single point, 2 runs (2 atoms): 3 s (8×8×8 k-mesh) and 7 s (5×5×5 k-mesh) on 4 vCPUs (Intel Xeon).", "Our DFT code, r²SCAN single point with band energies, 4 runs (2 atoms, 7×7×7 k-mesh): from 4 s (bands at 4 k-points) to 12 s (bands at 2 k-points) on 4 vCPUs (Intel Xeon), summing to 30 s.", "Our DFT code, HSE06 single point (2 atoms, 6×6×6 k-mesh): 5 s on 16 vCPUs (Intel Xeon).", "Our DFT code, HSE06 single point with band energies, 3 runs (2 atoms, 6×6×6 k-mesh, bands at 2 k-points): 9 to 46 s each on 16 vCPUs (Intel Xeon), summing to 65 s.", "Our DFT code, r²SCAN DFPT permittivity and Born charges with their ground state (2 atoms, 5×5×5 k-mesh): 37 s on 4 vCPUs (Intel Xeon).", "Our DFT code, r²SCAN DFPT Γ-point phonons with their ground state (2 atoms, 5×5×5 k-mesh): 40 s on 4 vCPUs (Intel Xeon).", "pydefect, finite-size charge corrections, 7 runs: 2 to 3 s each on 4 vCPUs (AMD EPYC), summing to 17 s.", "Its runs, timed or not, include those on the perfect crystal, and the semilocal search for the defect's structures."]}}